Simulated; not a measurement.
{"formula": "Zr2AuSb3", "space_group": "P-4m2", "property": "Bader charges", "method": {"name": "r²SCAN, with Bader's analysis of the density", "program": "our DFT code", "known_error": "In our tests on over 100 crystals, our DFT code's and VASP's mean charges of an element differed by 0.01 e in the median, and by about 0.3 e at most, in perchlorates, where our DFT code's match a calculation with all the electrons."}, "notes": ["Sites are numbered by element in the order of the structure's list, and are given only where an element's atoms differ by 0.05 e or more.", "A Bader charge is not an oxidation state: in a salt it's usually smaller, and in an alloy it also counts how the atoms share the space.", "Our own script averages the atoms' charges, and gives any maximum of the density on a bond between two like atoms of a non-metal or metalloid to those atoms.", "Electrons between the atoms, as in an electride, count as an atom's unless the density has a maximum there.", "The values leave out spin–orbit coupling."], "values": {"mean_charges_e": {"Zr": 1.53, "Au": -0.85, "Sb": -0.74}, "charges_of_unlike_sites_e": {"Sb1": -0.27, "Sb2": -0.97}, "mean_basin_volumes_Å3": {"Zr": 15.3, "Au": 23.5, "Sb": 28.2}}, "structure": {"cell": {"a": 4.005, "c": 8.648}, "sites": [["Zr", "2g", 0, 0.5, 0.2679], ["Au", "1a", 0, 0, 0], ["Sb", "1b", 0.5, 0.5, 0], ["Sb", "2g", 0, 0.5, 0.6236]], "relaxed_in": "r²SCAN", "starting_structure": "a calculated one, made by putting other elements into a structure from the Materials Project or the Crystallography Open Database and relaxing it with the learned potential PET-OMat"}, "ground_state": {"method": "r²SCAN", "program": "our DFT code", "energy_above_hull_meV_per_atom": 21, "magnetic_order": "none"}, "run_times": {"this_property": ["Our DFT code, r²SCAN single point with Bader charges (6 atoms, 576 k-points): 24 s on 4 vCPUs (AMD EPYC)."]}}